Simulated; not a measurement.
{"formula": "Ca3Al3NbSi2O14", "space_group": "P321", "property": "Seebeck coefficient against doping and temperature", "of": {"carriers": "holes"}, "method": {"name": "Boltzmann equation at a constant relaxation time, on r²SCAN's bands with spin–orbit coupling", "program": "The DFT code and BoltzTraP2 26.3.1"}, "notes": ["BoltzTraP2 interpolated the bands from 59 k-points that symmetry leaves distinct, and misses further points near the edges by about 3 meV.", "Each mass is that of one parabolic band with as many holes and the same conductivity or Seebeck coefficient.", "The values without an axis are for grains of all orientations side by side.", "While one sign of carrier conducts, the coefficient depends on how the relaxation time changes with energy, and not on its length. The second set of values has scattering in proportion to the density of states, which in doped crystals missed measurements by more, nearly always falling short, and sometimes had the wrong sign.", "Doping only moves the Fermi level in the static crystal's bands, which is crude at 10²¹ per cm³. Phonon drag and polarons are left out, and whether the crystal can be so doped or so heated isn't calculated.", "The remaining notes are on the crystal's structure and ground state.", "In a wide-gap oxide of Ti, V, Nb, Ta, Mo or W, the gap in r²SCAN is typically 0 to 15% below the measured edge of absorption, by our tests."], "caution": "Some of these results are doubtful; see the notes after them.", "values": {"net_doping_per_cm3": [1e+18, 1e+19, 1e+20, 1e+21], "seebeck_coefficient_microvolt_per_K": {"300 K": [757, 559, 363, 181], "600 K": [823, 625, 426, 229], "900 K": [854, 656, 457, 259]}, "seebeck_coefficient_with_scattering_by_density_of_states_microvolt_per_K": {"300 K": [648, 451, 259, 114], "600 K": [770, 572, 375, 187], "900 K": [818, 620, 422, 226]}, "seebeck_coefficient_by_axis_microvolt_per_K": {"a": {"300 K": [702, 504, 309, 130], "600 K": [798, 600, 403, 211], "900 K": [853, 655, 457, 263]}, "c": {"300 K": [784, 586, 389, 199], "600 K": [831, 632, 434, 234], "900 K": [854, 656, 457, 258]}}, "conductivity_over_relaxation_time_1e18_per_ohm_m_s": {"300 K": [0.005, 0.05, 0.49, 4.3], "600 K": [0.0034, 0.034, 0.34, 3.2], "900 K": [0.0026, 0.026, 0.26, 2.5]}, "conductivity_over_relaxation_time_by_axis_1e18_per_ohm_m_s": {"a": {"300 K": [0.0025, 0.025, 0.24, 1.7], "600 K": [0.0012, 0.012, 0.12, 1.0], "900 K": [0.00087, 0.0087, 0.087, 0.81]}, "c": {"300 K": [0.01, 0.1, 1.0, 9.6], "600 K": [0.0078, 0.078, 0.77, 7.4], "900 K": [0.0061, 0.061, 0.61, 5.8]}}, "fermi_level_below_the_valence_band_top_eV": {"300 K": [-0.16, -0.1, -0.04, 0.03], "600 K": [-0.38, -0.26, -0.15, -0.02], "900 K": [-0.63, -0.45, -0.27, -0.08]}, "conductivity_mass_in_electron_masses": {"300 K": [5.6, 5.6, 5.7, 6.6], "600 K": [8.3, 8.3, 8.4, 8.9], "900 K": [11, 11, 11, 11]}, "seebeck_mass_in_electron_masses": {"300 K": [7.7, 7.7, 7.8, 8.1], "600 K": [6.4, 6.4, 6.4, 6.1], "900 K": [5.4, 5.4, 5.4, 5.2]}, "highest_power_factor_over_relaxation_time_1e10_W_per_m_K2_s": {"300 K": 14, "600 K": 17, "900 K": 17}, "doping_at_that_power_factor_per_cm3": {"300 K": 1e+21, "600 K": 1e+21, "900 K": 1e+21}, "seebeck_coefficient_at_that_power_factor_microvolt_per_K": {"300 K": 181, "600 K": 229, "900 K": 259}, "gap_of_these_bands_eV": 4.46}, "structure": {"cell": {"a": 8.011, "c": 4.911}, "sites": [["Ca", "3e", 0.4232, 0, 0], ["Al", "3f", 0.7435, 0, 0.5], ["Nb", "1a", 0, 0, 0], ["Si", "2d", "1/3", "2/3", 0.4558], ["O", "2d", "1/3", "2/3", 0.7812], ["O", "6g", 0.0905, 0.2269, 0.7579], ["O", "6g", 0.155, 0.6835, 0.3197]], "relaxed_in": "r²SCAN", "starting_structure": "a calculated one from the Materials Cloud three-dimensional crystals database, as copied in the data set Massive Atomic Diversity"}, "ground_state": {"method": "r²SCAN", "program": "dft", "energy_above_hull_meV_per_atom": 17, "magnetic_order": "none"}, "notes_on_the_results": {"notes": ["The holes are so heavy that they may hop rather than move in bands, which the calculation assumes.", "The bands have a gap of 4.46 eV, against a gap of 4.47 eV without spin–orbit coupling.", "Within 0.3 eV of their top, the valence bands have maxima at a point near k = (0, 0, 0.33) (2 valleys), at M (one valley, 0.06 eV lower), at A (one valley, with one spin, 0.11 eV lower), at H (2 valleys, 0.11 eV lower) and further off at other points. Here k is in the reciprocal axes of the conventional cell. Valleys with a barrier of under 15 meV between them count as one. Where the coupling parts the spins, a valley that is named for a point may lie beside it.", "The highest power factor is sought among the dopings of 10¹⁷ to 10²¹ per cm³ that give the coefficient the carriers' own sign, and leave the Fermi level within 0.5 eV of the gap. At 300, 600 and 900 K it is still rising at one of those limits."], "on_the_method": {"known_error": "In our only tests with gaps over 1 eV in r²SCAN, on three oxides and TiCoSb, whose gaps reach 2.2 eV, it fell short of all 14 measured coefficients, typically by a third."}}, "run_times": {"this_property": ["r²SCAN+SOC single point with band energies, 2 runs (23 atoms, 36 k-points): 33 s (bands at 27 k-points) and 73 s (bands at 68 k-points) on 16 vCPUs (AMD EPYC).", "BoltzTraP2, band interpolation and Boltzmann transport (23 atoms, 32 bands, 59 irreducible k-points): 6 s on 4 vCPUs (Intel Xeon).", "BoltzTraP2, band interpolation and search for valleys (23 atoms, 32 bands, 59 irreducible k-points): 2 s on 4 vCPUs (Intel Xeon).", "Together these used 29 vCPU-minutes."]}}